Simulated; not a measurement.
{"material": "amorphous SiO₂/largely crystalline HfO₂ with an oxide layer of Nd", "family": "dipole layers between amorphous silica and largely crystalline hafnia", "design": {"dopant": "Nd", "codopant": null, "share": 50}, "added_cations_1e14_per_cm2": {"Nd": 7.26}, "method": "Learned potentials made this structure. NEP89 quenched the two films, and PET-MAD relaxed them, and then, with every mass set to 25 u, melted the middle of the stack at 5000 K, held it at 3200 K for 4.5 ps, cooled it to 1400 K in 9 ps and then to 100 K, and relaxed it. r²SCAN in our DFT code at 500 eV (PAW, Γ point, dipole correction) then relaxed it for up to 12 steps, towards 0.12 eV/Å. Atoms tagged 0 stayed where the potentials put them, and those tagged 2 moved as one body. The undoped stacks' and crystalline oxides' values were calculated beforehand in our DFT code, with the same PAW files. A threshold shift is the vacuum step of a blank, which is the same stack with a layer of HfO₂, less this stack's. The learned potential is poor for open 4f shells, so it melted La in place of Nd, and only the DFT relaxation tells the two apart. There Nd is trivalent, with its 4f electrons held in the core, so their levels are left out of the gap.", "check_against_measurements": "This method missed its check: for six elements, differences between mean shifts were 0.32 V off, where 0.25 was allowed and predicting no change gives 0.44. That supports a large change's direction, and not its size. The other quantities are unchecked. No measured shift was compared for Nd.", "limits": "There is no silicon channel, gate metal or fixed charge, and the layer was put at the interface by hand. The potentials have no explicit long-range electrostatics. PET-MAD's energies favour large dipoles more than r²SCAN's do, so it probably exaggerates differences between layers. The slab's free faces can set its gap. The melt's height is fixed by an assumed volume for each oxide, which the added thickness mostly repeats.", "note": "This is one small glass. Its step scatters from glass to glass by 0.6 to 1.2 V, depending on the layer, so only the mean of many is a prediction. A state's shares are as our DFT code divides it among the atoms, and another division would give other shares.", "caution": "Some of these results are doubtful; see the notes after them.", "zero_of_the_shifts": "The blank only adds HfO₂ to HfO₂, which should shift nothing, yet its vacuum step lies 0.26 ± 0.05 V from that of the stack with no layer, for an unknown cause. So the zero of these shifts is unsure by about that much, and those from the blank were mostly more negative than the measured ones.", "threshold_shift_of_all_cells_V": {"mean": -0.508, "standard_error": 0.069, "cells": 127, "mean_from_the_stack_with_no_layer": -0.242}, "r2SCAN": {"vacuum_step_hafnia_less_silica_eV": -0.931, "slab_gap_eV": 4.155, "highest_filled_state_shares": {"O": 0.95, "Si": 0.0, "Hf": 0.04, "Nd": 0.0}, "lowest_empty_state_shares": {"O": 0.39, "Si": 0.02, "Hf": 0.04, "Nd": 0.56}, "threshold_shift_V": -0.497, "largest_force_left_eV_per_angstrom": 1.161, "dopants": {"Nd": {"effective_coordination_number": 6.27, "oxygen_bond_angstrom": 2.436, "share_of_its_oxygens_on_Si": 0.68, "share_of_its_oxygens_on_Hf": 0.42}}, "Si_O_Si_bridges": 39, "oxygens_on_one_Si": 19, "O_O_bonds": 0}, "structure_from_the_learned_potentials": {"cell_angstrom": [10.5, 10.5, 29.0], "elements": "O Si Si Si O O O Si O O O Si Si O Si O Si Si Si O Si O O Si O O O Si Si O O O O O Si O O Si O O Si O O O O Si O O Si O O O O Si O Si O O O Si Si O O Si O O O O O O O O O O O O O O O Hf O O O Hf O O O Hf O O Hf O Hf O O O O Hf O O O Hf O O Hf O O Hf Hf Hf O O O Hf O Hf O O O O O Hf Hf Hf Hf O O O Hf Hf O O Hf O O O Hf Hf Hf O Hf O O O Nd O Nd O Nd O O O Nd O Nd O Nd O O Nd O Nd O O", "tags": "00111100000110111001000110100110001110100111110011010100111110001101111012212111111212121221211121122221122121122121221212122111122212221121222111111111111111111111", "positions_angstrom": [[3.377, 3.662, 5.831], [4.443, 4.417, 6.815], [7.289, 6.636, 8.961], [1.487, 1.464, 13.269], [6.695, 7.754, 12.348], [6.992, 5.008, 13.815], [4.053, 10.207, 8.279], [3.452, 9.07, 7.277], [10.32, 10.194, 5.644], [0.429, 7.787, 6.928], [9.6, 4.135, 7.142], [3.782, 9.891, 12.29], [4.859, 0.38, 9.526], [0.727, 4.237, 5.187], [3.625, 6.592, 16.536], [4.728, 4.369, 10.906], [9.668, 7.633, 10.496], [1.226, 7.245, 8.276], [0.24, 4.218, 8.261], [4.29, 7.899, 15.875], [5.361, 7.169, 6.759], [0.87, 9.965, 8.099], [9.397, 2.346, 5.154], [7.811, 8.954, 12.433], [0.946, 1.288, 9.794], [4.699, 8.564, 6.372], [7.864, 2.223, 10.802], [9.644, 3.925, 5.555], [10.428, 0.563, 8.774], [9.245, 8.693, 11.649], [9.075, 0.148, 9.568], [4.219, 6.012, 6.692], [7.773, 5.666, 7.787], [6.551, 6.678, 5.767], [1.041, 2.712, 10.53], [2.401, 3.5, 10.281], [4.866, 5.511, 16.411], [0.819, 9.331, 6.599], [2.582, 0.465, 12.563], [2.749, 7.837, 8.114], [1.814, 3.294, 6.034], [8.504, 7.634, 9.346], [0.859, 2.445, 12.105], [0.26, 0.658, 13.961], [8.147, 4.982, 16.194], [2.634, 7.37, 13.34], [6.019, 4.172, 6.422], [0.948, 5.666, 8.372], [7.721, 0.703, 10.349], [6.468, 0.382, 9.324], [9.992, 1.498, 7.521], [9.761, 6.257, 11.384], [1.41, 1.772, 5.623], [3.966, 3.437, 9.86], [2.364, 9.515, 6.148], [7.235, 5.285, 6.277], [1.543, 6.323, 12.75], [4.382, 1.88, 9.815], [0.569, 7.826, 9.681], [10.423, 6.099, 12.98], [7.428, 4.035, 15.083], [4.112, 3.984, 8.339], [5.928, 7.349, 8.287], [10.37, 1.303, 5.94], [6.917, 5.829, 10.287], [10.384, 3.672, 9.772], [1.483, 3.366, 7.632], [7.367, 10.352, 11.716], [4.504, 10.009, 10.846], [9.964, 4.594, 13.231], [9.832, 7.178, 14.002], [8.346, 4.826, 5.161], [10.428, 4.159, 17.899], [3.366, 5.31, 22.029], [10.365, 0.059, 22.026], [8.632, 1.444, 20.156], [6.865, 7.837, 21.839], [6.766, 4.201, 18.232], [3.519, 6.877, 18.179], [3.371, 8.202, 19.745], [5.125, 6.707, 20.197], [1.617, 1.451, 20.145], [1.591, 9.196, 19.918], [10.366, 3.836, 23.414], [8.787, 0.411, 16.281], [8.614, 2.542, 23.786], [8.658, 3.99, 19.794], [1.616, 1.172, 22.308], [10.336, 1.533, 18.197], [5.115, 7.794, 23.794], [3.366, 3.834, 23.411], [8.599, 9.221, 19.926], [5.117, 1.171, 22.309], [10.29, 6.69, 18.11], [1.616, 6.675, 20.055], [5.125, 9.222, 19.89], [3.364, 2.583, 21.825], [8.582, 0.174, 18.422], [5.093, 3.945, 20.056], [1.619, 4.982, 23.845], [3.366, 0.056, 22.023], [8.616, 6.428, 22.326], [1.615, 2.542, 23.779], [4.078, 6.582, 13.508], [1.49, 5.45, 18.36], [8.616, 10.239, 23.842], [10.366, 5.312, 22.033], [6.896, 8.094, 19.683], [10.365, 9.091, 23.421], [1.537, 0.172, 18.461], [1.977, 8.317, 14.464], [5.116, 2.541, 23.78], [10.358, 2.587, 21.827], [8.551, 5.374, 18.25], [5.116, 4.981, 23.844], [10.306, 8.035, 19.676], [10.357, 7.838, 21.84], [8.613, 7.796, 23.801], [3.35, 9.621, 18.101], [6.864, 2.585, 21.826], [3.299, 1.69, 18.075], [8.615, 1.175, 22.311], [6.878, 2.823, 19.733], [5.118, 6.423, 22.322], [6.867, 3.834, 23.414], [10.316, 9.428, 18.115], [5.078, 1.428, 20.109], [6.863, 9.496, 18.078], [5.194, 0.236, 18.412], [3.366, 9.09, 23.418], [6.868, 5.31, 22.031], [1.617, 10.237, 23.839], [10.356, 2.867, 19.708], [5.115, 10.237, 23.84], [1.613, 7.795, 23.793], [8.618, 4.983, 23.846], [5.218, 5.405, 18.631], [3.326, 2.866, 19.734], [6.866, 9.089, 23.42], [1.566, 3.995, 19.864], [1.616, 6.424, 22.323], [6.867, 0.057, 22.026], [3.363, 7.835, 21.837], [8.613, 6.674, 20.109], [8.205, 4.225, 11.789], [4.774, 9.969, 13.554], [10.378, 2.237, 15.868], [8.386, 2.774, 14.622], [4.884, 6.582, 11.202], [7.927, 9.233, 14.045], [3.406, 4.3, 18.192], [2.221, 2.274, 14.505], [3.93, 3.176, 16.126], [6.911, 1.502, 18.231], [10.226, 9.099, 15.222], [5.1, 0.685, 16.341], [6.242, 7.078, 14.685], [3.1, 8.389, 12.091], [2.197, 5.857, 16.341], [3.296, 10.005, 15.518], [6.874, 6.725, 18.177], [6.94, 0.839, 14.934], [6.074, 3.16, 15.44], [1.324, 0.232, 16.417]]}, "structure_after_r2SCAN": {"cell_angstrom": [10.5, 10.5, 29.0], "elements": "O Si Si Si O O O Si O O O Si Si O Si O Si Si Si O Si O O Si O O O Si Si O O O O O Si O O Si O O Si O O O O Si O O Si O O O O Si O Si O O O Si Si O O Si O O O O O O O O O O O O O O O Hf O O O Hf O O O Hf O O Hf O Hf O O O O Hf O O O Hf O O Hf O O Hf Hf Hf O O O Hf O Hf O O O O O Hf Hf Hf Hf O O O Hf Hf O O Hf O O O Hf Hf Hf O Hf O O O Nd O Nd O Nd O O O Nd O Nd O Nd O O Nd O Nd O O", "tags": "00111100000110111001000110100110001110100111110011010100111110001101111012212111111212121221211121122221122121122121221212122111122212221121222111111111111111111111", "positions_angstrom": [[3.377, 3.662, 5.831], [4.443, 4.417, 6.815], [7.224, 6.592, 8.99], [1.487, 1.449, 13.032], [6.794, 7.82, 12.452], [6.817, 5.177, 13.386], [4.053, 10.207, 8.279], [3.452, 9.07, 7.277], [10.32, 10.194, 5.644], [0.429, 7.787, 6.928], [9.6, 4.135, 7.142], [3.836, 9.918, 12.152], [4.896, 0.369, 9.471], [0.727, 4.237, 5.187], [3.817, 6.557, 15.611], [4.785, 4.199, 10.992], [9.614, 7.62, 10.487], [1.226, 7.245, 8.276], [0.24, 4.218, 8.261], [4.681, 7.975, 15.341], [5.361, 7.169, 6.759], [0.87, 9.965, 8.099], [9.397, 2.346, 5.154], [7.862, 9.014, 12.409], [0.961, 1.318, 9.745], [4.699, 8.564, 6.372], [7.885, 2.238, 10.578], [9.644, 3.925, 5.555], [10.428, 0.563, 8.774], [9.294, 8.719, 11.644], [9.101, 0.088, 9.552], [4.219, 6.012, 6.692], [7.773, 5.666, 7.787], [6.551, 6.678, 5.767], [1.094, 2.752, 10.437], [2.446, 3.534, 10.232], [5.082, 5.505, 15.847], [0.819, 9.331, 6.599], [2.476, 0.339, 12.337], [2.749, 7.837, 8.114], [1.814, 3.294, 6.034], [8.426, 7.628, 9.38], [0.838, 2.532, 11.99], [0.157, 0.772, 13.63], [8.151, 4.939, 15.631], [2.451, 7.402, 13.326], [6.019, 4.172, 6.422], [0.948, 5.666, 8.372], [7.741, 0.693, 10.257], [6.497, 0.339, 9.251], [9.992, 1.498, 7.521], [9.568, 6.26, 11.424], [1.41, 1.772, 5.623], [4.018, 3.43, 9.855], [2.364, 9.515, 6.148], [7.235, 5.285, 6.277], [1.251, 6.629, 12.591], [4.413, 1.861, 9.788], [0.523, 7.782, 9.686], [10.223, 6.176, 13.025], [7.269, 4.089, 14.551], [4.112, 3.984, 8.339], [5.928, 7.349, 8.287], [10.37, 1.303, 5.94], [6.93, 5.726, 10.301], [10.382, 3.698, 9.771], [1.483, 3.366, 7.632], [7.421, 10.422, 11.691], [4.532, 9.933, 10.722], [10.004, 4.622, 13.301], [9.532, 7.192, 14.077], [8.346, 4.826, 5.161], [10.492, 4.318, 17.285], [3.459, 5.447, 21.425], [10.458, 0.196, 21.422], [8.735, 1.603, 19.577], [6.958, 7.974, 21.235], [6.915, 4.456, 17.763], [3.583, 6.985, 17.395], [3.468, 8.268, 19.054], [5.242, 6.855, 19.536], [1.691, 1.604, 19.581], [1.662, 9.321, 19.26], [10.459, 3.973, 22.81], [8.781, 0.804, 15.788], [8.707, 2.679, 23.182], [8.803, 4.137, 19.274], [1.709, 1.309, 21.704], [10.443, 1.704, 17.609], [5.208, 7.931, 23.19], [3.459, 3.971, 22.807], [8.692, 9.365, 19.345], [5.21, 1.308, 21.704], [10.435, 6.846, 17.547], [1.788, 6.826, 19.443], [5.237, 9.332, 19.292], [3.457, 2.72, 21.221], [8.66, 0.4, 17.866], [5.178, 4.099, 19.481], [1.712, 5.119, 23.241], [3.459, 0.193, 21.419], [8.709, 6.565, 21.722], [1.708, 2.679, 23.175], [3.589, 6.337, 13.872], [1.652, 5.608, 17.742], [8.709, 10.376, 23.238], [10.46, 5.449, 21.429], [7.005, 8.246, 19.044], [10.458, 9.228, 22.817], [1.635, 0.362, 17.875], [1.864, 8.386, 14.448], [5.209, 2.678, 23.176], [10.451, 2.724, 21.223], [8.736, 5.483, 17.748], [5.209, 5.118, 23.24], [10.407, 8.203, 19.07], [10.45, 7.976, 21.236], [8.706, 7.932, 23.197], [3.462, 9.762, 17.562], [6.957, 2.722, 21.222], [3.282, 1.832, 17.509], [8.708, 1.312, 21.707], [6.967, 3.022, 19.185], [5.211, 6.56, 21.718], [6.96, 3.971, 22.81], [10.322, 9.577, 17.471], [5.129, 1.583, 19.539], [6.985, 9.668, 17.471], [5.315, 0.381, 17.881], [3.459, 9.227, 22.814], [6.961, 5.447, 21.427], [1.71, 10.374, 23.235], [10.486, 3.013, 19.133], [5.208, 10.374, 23.236], [1.706, 7.932, 23.189], [8.711, 5.12, 23.242], [5.261, 5.54, 18.004], [3.413, 3.002, 19.168], [6.959, 9.226, 22.816], [1.659, 4.156, 19.262], [1.709, 6.562, 21.718], [6.96, 0.194, 21.422], [3.456, 7.972, 21.233], [8.677, 6.795, 19.488], [8.362, 4.135, 11.608], [4.841, 10.373, 13.299], [10.249, 2.552, 15.285], [8.184, 2.909, 13.825], [5.263, 6.19, 11.955], [8.014, 9.382, 14.003], [3.53, 4.41, 17.663], [2.24, 2.327, 14.18], [3.84, 3.269, 15.622], [6.975, 1.694, 17.713], [10.252, 9.413, 14.995], [5.145, 0.846, 15.893], [7.042, 7.172, 14.976], [3.375, 8.314, 12.26], [2.346, 5.677, 15.79], [3.467, 9.972, 15.199], [7.088, 6.968, 17.392], [6.848, 0.962, 14.385], [5.991, 3.178, 14.942], [1.439, 0.352, 15.878]]}, "notes_on_the_results": {"known_limit": "Where our DFT code holds a lanthanide's 4f shell in the core, it uses pslibrary's PAW files with an added f projector. That projector was set by agreement with VASP, so a repeat in VASP isn't wholly independent. "}, "run_times": ["melt and quench of 2 cells with the learned potential PET-MAD, 64 runs (164 atoms): 2,869 to 5,592 s each on 4 vCPUs (AMD EPYC, Intel Xeon).", "r²SCAN relaxation in our DFT code, 127 runs (164 atoms): 146 to 1,504 s each on 16 vCPUs (AMD EPYC, Intel Xeon).", "HSE06 single point in our DFT code, 4 runs (164 atoms): 504 to 680 s each on 16 vCPUs (AMD EPYC, Intel Xeon)."]}